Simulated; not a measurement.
{"formula": "Co2VSi", "space_group": "Fm-3m", "property": "surface energy and work function", "of": {"face": "(1 1 0)", "termination": "Co2VSi, with Co2VSi at 1.99 Å beneath it as cut"}, "method": {"name": "r²SCAN on a slab", "program": "dft", "known_error": "In our r²SCAN tests on four faces of Fe and Ni, work functions were 0.25 to 1.0 eV too low, and Fe's mean surface energy matched measurement; other magnets' are untested."}, "notes": ["Those differ slightly, which adds to the error of any difference between the runs, and can by itself fail a check.", "The slab was started in the crystal's magnetic order, and no other was tried at the face.", "The surface stress is rough: in our test on one face of a metal, it went from 0.8 to 1.9 N/m with the mesh and the thickness.", "The moments are sizes, for each element's outermost atoms, however deep those lie. Each is within a sphere whose radius is about 0.4 of its atom's shortest bond, so a change in that bond at the face changes the value by that alone.", "The cut breaks 17.8 Co–Co (2.82 Å), 17.8 Co–Si (2.44 Å), 17.8 Co–V (2.44 Å) and 17.8 V–Si (2.82 Å) bonds per nm², for the two new faces together.", "The slab is bare and stoichiometric. A learned potential (PET-OMat) chose its cut and starting positions, from which r²SCAN relaxed it. A reconstruction may have been missed, and no other thickness was tried.", "The remaining notes are on the crystal's structure and ground state.", "r²SCAN can give a metal moments that are too large, or that the real one lacks, and can choose the wrong order."], "structure": {"cell": {"a": 5.63}, "sites": [["Co", "8c", 0.25, 0.25, 0.25], ["V", "4a", 0, 0, 0], ["Si", "4b", 0.5, 0.5, 0.5]], "relaxed_in": "r²SCAN", "starting_structure": "a calculated one from the Materials Project", "slab": {"atoms": 24, "thickness_A": 11.9, "surface_cell": {"a": 3.98, "b": 5.63, "gamma": 90.0}}}, "values": {"surface_energy_J_per_m2": 2.46, "work_function_eV": 4.65, "tensile_surface_stress_averaged_over_directions_N_per_m": 3.7, "outer_atoms_move_out_from_slab_middle_A": {"Co": -0.15, "V": 0.07, "Si": -0.01}, "moment_within_spheres_of_topmost_atoms_μB": {"Co": 0.4, "V": 1.32}, "their_moment_within_spheres_in_the_crystal_μB": {"Co": 1.2, "V": 0.69}}, "ground_state": {"method": "r²SCAN", "program": "dft", "energy_above_hull_meV_per_atom": 0, "magnetic_order": "ferromagnetic"}, "run_times": {"this_property": ["The learned potential PET-OMat, first guess at the structure, which DFT may not use (4 atoms): 10 s on 4 vCPUs (AMD EPYC).", "The learned potential PET-OMat, screening and relaxations of candidate slabs, 3 runs (at most 96 atoms): from 20 s (1 face) to 51 s (7 faces) on 16 vCPUs (Intel Xeon), summing to 98 s.", "r²SCAN relaxation in a fixed cell (24 atoms, 70 k-points, spin-polarised, cell with vacuum, 5 steps): 2.8 min on 4 vCPUs (Intel Xeon 6975P-C).", "r²SCAN relaxation in a fixed cell (32 atoms, 50 k-points, spin-polarised, cell with vacuum, 9 steps): 3.0 min on 16 vCPUs (AMD EPYC).", "r²SCAN single point, 4 runs (spin-polarised): from 52 s (4 atoms, 3,920 k-points) to 2.5 min (24 atoms, 140 k-points, cell with vacuum) on 4 vCPUs, summing to 5.3 min.", "r²SCAN single point, 5 runs (spin-polarised): from 25 s (16 atoms, 196 k-points, cell with vacuum) to 2.2 min (32 atoms, 112 k-points, cell with vacuum) on 16 vCPUs, summing to 6.2 min.", "r²SCAN relaxation in a fixed cell, with its SCF unconverged (16 atoms, 100 k-points, spin-polarised, cell with vacuum): 2.7 min on 16 vCPUs (AMD EPYC).", "r²SCAN relaxation in a fixed cell, 3 runs (spin-polarised, cell with vacuum): from 2.9 min (16 atoms, 100 k-points, 5 steps) to 13 min (16 atoms, 100 k-points, 6 steps) on 16 vCPUs, summing to 27 min.", "r²SCAN single point (32 atoms, 98 k-points, spin-polarised, cell with vacuum): 7.3 min on 16 vCPUs (AMD EPYC).", "Together these used 13 vCPU-hours.", "These runs were for 5 cuts of its faces together."]}}